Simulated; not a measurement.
{"formula": "La2YO3", "space_group": "P-3m1", "property": "plasma frequency and Fermi velocity", "method": {"name": "r²SCAN", "program": "The DFT code and BoltzTraP2 26.3.1", "known_error": "In our tests on 28 metals, its plasma frequencies missed the measured ones by 13% in the median and were mostly too high, most of all in the magnets Fe and FeSn, at 1.7 and 2.6 times the measured."}, "notes": ["BoltzTraP2 interpolated the bands from 290 irreducible k-points. The sums over the Fermi surface are at 300 K, without spin–orbit coupling. The plasma frequency is Drude's, unscreened. All electrons are taken to have one mean free path λ, which isn't calculated. Correlations that make electrons heavier are left out."], "values": {"plasma_frequency_eV": 4.63, "rms_fermi_velocity_1e5_m_per_s": 5.22, "resistivity_times_mean_free_path_1e-16_ohm_m2": 13.0, "lowest_plasma_frequency_eV": 4.51, "highest_plasma_frequency_eV": 4.85, "resistivity_times_mean_free_path_along_best_axis_1e-16_ohm_m2": 11.7, "resistivity_times_mean_free_path_along_worst_axis_1e-16_ohm_m2": 13.8}, "structure": {"cell": {"a": 3.512, "c": 8.968}, "sites": [["La", "2d", "1/3", "2/3", 0.3295], ["Y", "1a", 0, 0, 0], ["O", "1b", 0, 0, 0.5], ["O", "2d", "1/3", "2/3", 0.8687]], "relaxed_in": "r²SCAN", "starting_structure": "a calculated one from the Open Quantum Materials Database"}, "ground_state": {"method": "r²SCAN", "program": "dft", "energy_above_hull_meV_per_atom": 65, "magnetic_order": "none"}, "notes_on_the_results": {"notes": ["The plasma frequency is 4.51 eV in the ab plane and 4.85 along c, with a root mean square of 4.63. On their own k-mesh, these sums have 0.48 states per eV and atom at the Fermi level.", "The resistivity times λ is 13.8 × 10⁻¹⁶ Ω m² in the ab plane and 11.7 along c, with a harmonic mean of 13.0."]}, "run_times": {"this_property": ["r²SCAN single point with band energies, 3 runs (6 atoms, 605 k-points): from 13 s (bands at 96 k-points) to 16 s (bands at 320 k-points) on 4 vCPUs (AMD EPYC), summing to 45 s.", "BoltzTraP2, band interpolation and Boltzmann transport, 2 runs (6 atoms, 3 bands): 5 s (96 irreducible k-points) and 6 s (290 irreducible k-points) on 4 vCPUs (AMD EPYC).", "Together these used 3.7 vCPU-minutes."]}}